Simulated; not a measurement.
{"material": "amorphous Ge₃₃Sb₂₀Se₄₇", "family": "infrared chalcogenide glasses", "design": {"base": "Se", "second": "Sb", "second_percent": 20, "third": "Ge", "third_percent": 33, "fourth": null, "fourth_percent": 0}, "nominal_atomic_percent": {"Ge": 33.0, "Sb": 20.0, "Se": 47.0}, "method": "One cell of this glass, which learned potentials quenched from the melt and DFT then relaxed. One cell's values scatter about the glass's. The melts were cooled under a load, which was chosen to bring six trial glasses near their measured densities. So fast a quench leaves more disorder than a real glass has, and the composition may really crystallise or unmix. VASP then calculated the cells in r²SCAN+rVV10 at one k-point, without spin. A cell counts as relaxed if no force is over 0.15 eV/Å. A learned potential proposes how the ions follow a strain or a field, and directions in which it slides are pinned. That can leave one cell's modulus a fifth too high. The moduli are Voigt's averages, an upper bound. Neighbours are counted within 0.4 Å of the sum of their covalent radii but not across four-membered rings, and their means are over the atoms. The mean bond length averages each kind of bond's median. The formation energy is from the elements' crystals and molecules, whose runs had their own cutoff and k-meshes, with no correction. The electrons' responses are plain r²SCAN's. The spectrum is of independent electrons on a finer mesh, with the empty bands raised by HSE06's shift. Tauc's line is fitted where α is 100,000 to 400,000 per cm. The index is at 1550 nm, from that spectrum alone. The index leaves out the defects' absorption, below the Tauc gap or under 0.25 eV in r²SCAN. A nearly gapless cell's index can be a fifth from the others'.", "check_against_measurements": {"summary": "Against measurements on chalcogenide films and glasses, this method's mean error, and its root-mean-square error in a change, were: density 3% low and 4% (32 cases, and 1 with no value); Young's modulus 14% low and 20% (32 cases); index 7% high and 11% (18 cases); dielectric constant κ 4% high and 24% (8 cases, and 2 with no value); Tauc gap 22% low and 29% (27 cases). Over amorphous materials of all sorts, they were 1% high and 2% for 50 bond lengths, and 1% high and 13% for 53 coordination numbers. Between like materials the Tauc gap did no better than predicting no change. There were too few cases to judge dielectric constant κ. No formation energy or thermal conductivity was compared.", "properties": {"density": {"bar": "met", "least_change_taken_as_resolved": "10%"}, "Young's modulus": {"bar": "missed, with an error in a change of 20%, against a bar of 13% and 44% for predicting no change", "least_change_taken_as_resolved": "22%"}, "refractive index": {"bar": "missed, with an error in a change of 11%, against a bar of 3.5% and 22% for predicting no change", "least_change_taken_as_resolved": "13%"}, "mean bond length": {"bar": "missed, with an error in a change of 2.7% among films, against a bar of 2% and 22% for predicting no change", "least_change_taken_as_resolved": "4%"}, "mean coordination number": {"bar": "missed, with an error in a change of 13% (15% among films), against a bar of 10% and 69% for predicting no change", "least_change_taken_as_resolved": "17%"}}, "failed": {"Tauc gap, between like materials": "an error in a change of 29%, against a bar of 9% and 24% for predicting no change"}}, "atoms_in_the_cell": {"Ge": 33, "Sb": 20, "Se": 47}, "density_g_per_cm3": 5.143, "youngs_modulus_gpa": 27.945, "mean_coordination": 2.94, "mean_bond_length_angstrom": 2.605, "formation_energy_ev_per_atom": -0.096, "static_dielectric_constant": 33.406, "refractive_index": 4.269, "tauc_gap_ev": 0.665, "bulk_modulus_gpa": 22.508, "shear_modulus_gpa": 10.806, "electronic_dielectric_constant": 15.067, "hse06_gap_between_levels_at_gamma_ev": 0.706, "failures": [], "structure_from_the_learned_potential": {"cubic_cell_side_angstrom": 14.063, "positions_angstrom": {"Ge": [[3.132, 13.023, 1.501], [13.715, 6.943, 3.258], [12.319, 2.227, 10.17], [3.138, 6.013, 6.981], [13.594, 8.93, 10.195], [8.146, 6.893, 2.808], [0.369, 3.75, 2.731], [2.337, 3.159, 12.367], [11.978, 13.293, 11.864], [13.1, 5.414, 8.132], [7.239, 3.19, 3.363], [13.471, 1.591, 6.675], [7.124, 1.232, 5.942], [0.173, 12.208, 4.523], [4.456, 9.976, 1.467], [13.922, 6.632, 13.482], [4.354, 5.701, 3.315], [9.941, 4.678, 5.734], [9.492, 4.92, 10.116], [2.336, 5.136, 1.825], [11.042, 5.006, 0.504], [5.297, 7.755, 4.433], [2.461, 9.344, 4.843], [2.126, 13.041, 7.639], [9.458, 3.085, 2.059], [11.249, 2.42, 5.547], [8.542, 12.086, 13.318], [10.322, 8.408, 8.495], [6.171, 8.67, 12.815], [10.24, 12.974, 5.098], [6.979, 3.875, 5.815], [9.771, 8.815, 11.971], [10.541, 13.308, 2.624]], "Sb": [[3.346, 0.711, 6.05], [2.25, 2.929, 8.683], [4.348, 12.381, 4.801], [6.775, 7.997, 9.351], [0.75, 1.394, 13.583], [11.912, 9.159, 6.24], [8.736, 1.627, 11.767], [4.886, 12.306, 11.868], [11.638, 1.028, 13.887], [2.614, 6.742, 10.794], [10.964, 3.326, 12.257], [5.788, 3.949, 11.516], [0.79, 4.488, 10.638], [12.471, 10.312, 1.361], [0.453, 0.591, 9.066], [6.731, 13.685, 3.792], [9.577, 9.295, 4.476], [0.26, 12.047, 11.086], [8.871, 0.332, 0.752], [5.719, 11.84, 7.364]], "Se": [[2.252, 10.676, 1.756], [4.252, 8.369, 6.503], [7.994, 9.712, 13.924], [8.594, 11.364, 5.733], [6.096, 0.311, 7.913], [13.39, 9.424, 3.646], [4.854, 9.733, 11.158], [7.373, 12.691, 11.274], [4.045, 1.99, 11.059], [9.59, 0.797, 6.53], [3.601, 4.586, 13.843], [0.487, 3.783, 6.688], [11.129, 3.731, 8.532], [7.361, 6.912, 5.188], [1.252, 11.011, 6.548], [11.34, 1.811, 3.191], [11.745, 7.342, 10.24], [0.256, 9.62, 12.336], [12.724, 10.882, 9.244], [8.704, 6.487, 8.21], [4.378, 4.368, 5.349], [12.245, 12.245, 6.127], [8.841, 9.886, 9.789], [12.84, 12.911, 1.962], [3.691, 11.836, 9.027], [11.72, 7.456, 0.21], [7.05, 2.728, 13.441], [10.066, 5.294, 3.295], [10.939, 0.119, 9.894], [13.469, 4.251, 0.441], [5.958, 9.789, 3.326], [1.379, 8.099, 8.916], [1.332, 7.118, 5.1], [11.902, 6.296, 6.063], [4.595, 5.895, 9.241], [5.523, 1.632, 2.694], [7.412, 6.928, 11.692], [5.402, 12.004, 0.511], [10.763, 11.318, 12.654], [10.027, 10.702, 2.258], [2.059, 13.247, 13.273], [7.631, 3.211, 9.672], [4.586, 7.89, 0.322], [6.387, 5.094, 2.058], [1.516, 1.68, 1.918], [0.839, 0.645, 4.929], [1.374, 7.352, 1.358]]}}, "structure_relaxed_by_dft": {"cubic_cell_side_angstrom": 14.024, "positions_angstrom": {"Ge": [[3.129, 13.06, 1.492], [13.669, 6.952, 3.137], [12.192, 2.015, 10.067], [3.088, 5.956, 6.855], [13.681, 8.803, 10.186], [8.14, 7.141, 2.732], [13.614, 3.584, 2.901], [2.442, 3.103, 12.517], [11.883, 13.1, 11.728], [13.114, 5.252, 8.242], [7.303, 3.368, 3.269], [13.293, 1.395, 6.69], [7.155, 1.345, 5.892], [0.247, 12.246, 4.494], [4.46, 9.982, 1.389], [13.596, 6.873, 13.319], [4.3, 5.84, 3.222], [9.905, 4.932, 5.427], [9.455, 4.836, 10.08], [2.097, 5.098, 1.89], [10.414, 4.866, 0.534], [5.313, 7.809, 4.436], [2.506, 9.433, 4.8], [2.272, 12.941, 7.737], [9.395, 2.882, 1.858], [11.358, 2.747, 5.45], [8.259, 11.923, 13.303], [10.415, 8.282, 8.569], [6.2, 8.428, 12.845], [10.353, 13.097, 5.109], [7.06, 4.059, 5.751], [10.024, 8.656, 12.298], [10.511, 13.23, 2.635]], "Sb": [[3.437, 0.738, 6.166], [2.247, 2.673, 8.89], [4.366, 12.45, 4.722], [6.941, 8.023, 9.334], [0.561, 1.568, 13.589], [11.97, 8.887, 6.337], [8.527, 1.602, 11.671], [4.802, 12.095, 11.617], [11.497, 0.825, 13.759], [2.637, 6.634, 10.657], [10.873, 3.115, 12.202], [5.718, 4.064, 11.5], [0.844, 4.358, 10.79], [12.497, 10.344, 1.27], [0.475, 0.344, 9.149], [6.759, 13.754, 3.732], [9.606, 9.335, 4.536], [0.315, 12.075, 11.117], [8.784, 0.436, 0.841], [5.874, 11.698, 7.163]], "Se": [[2.255, 10.702, 1.663], [4.23, 8.368, 6.49], [7.947, 9.427, 0.005], [8.742, 11.456, 5.82], [6.23, 0.193, 7.839], [13.288, 9.402, 3.595], [4.903, 9.456, 11.134], [7.247, 12.442, 11.037], [4.139, 1.879, 11.271], [9.645, 1.015, 6.402], [3.632, 4.509, 14.019], [0.545, 3.629, 6.894], [11.034, 3.632, 8.476], [7.434, 7.014, 5.182], [1.304, 11.012, 6.609], [11.349, 2.002, 3.129], [11.784, 7.269, 10.389], [0.553, 9.183, 12.309], [12.827, 10.786, 9.275], [8.836, 6.409, 8.171], [4.452, 4.425, 5.243], [12.337, 12.334, 6.121], [8.892, 9.815, 9.607], [12.825, 13.028, 2.155], [3.895, 11.507, 8.889], [11.47, 7.862, 0.321], [7.219, 3.066, 13.412], [10.233, 5.86, 3.134], [10.791, 13.934, 9.776], [12.908, 4.364, 0.644], [5.944, 9.818, 3.278], [1.328, 7.867, 8.738], [1.5, 7.143, 4.829], [12.082, 6.205, 6.033], [4.523, 5.722, 9.085], [5.559, 1.768, 2.654], [7.416, 6.744, 11.641], [5.38, 12.005, 0.465], [10.668, 11.215, 12.653], [10.027, 10.774, 2.241], [1.779, 13.319, 13.405], [7.453, 3.291, 9.602], [4.456, 7.827, 0.331], [6.451, 5.272, 1.985], [1.172, 1.855, 2.021], [0.998, 0.687, 4.989], [1.213, 7.384, 1.163]]}}, "run_times": ["melt and quench on a learned NEP in LAMMPS, and an anneal on PET-MAD-S 1.6, 6 runs (100 atoms): 864 to 956 s each on 4 vCPUs (Intel Xeon).", "r²SCAN+rVV10 relaxation in VASP, 6 runs (100 atoms): 684 to 1,559 s each on 16 vCPUs (AMD EPYC).", "r²SCAN response to a field in VASP, 4 runs (100 atoms): 1,944 to 3,808 s each on 16 vCPUs (AMD EPYC).", "r²SCAN+rVV10 force constants in VASP, 4 runs (100 atoms): 450 to 695 s each on 16 vCPUs (AMD EPYC, Intel Xeon).", "r²SCAN+rVV10 elastic constants in VASP, 6 runs (100 atoms): 667 to 1,242 s each on 16 vCPUs (AMD EPYC, Intel Xeon).", "HSE06 levels in VASP, 4 runs (100 atoms): 142 to 264 s each on 16 vCPUs (AMD EPYC, Intel Xeon).", "r²SCAN optical spectrum in VASP, 4 runs (100 atoms): 321 to 595 s each on 16 vCPUs (AMD EPYC, Intel Xeon)."]}